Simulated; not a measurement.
{"formula": "Ge", "space_group": "Fd-3m", "property": "point defect", "of": {"defect": "Pb on Ge's site"}, "method": {"name": "HSE06 supercell at one k-point, with the atoms relaxed from where r²SCAN left them after a search in PBEsol, and corrected for its size, with r²SCAN's changes of energy in a larger supercell of 128 atoms", "program": "VASP 6.6.1, with our DFT code for the band gap and the permittivities, and pydefect 0.10.1 for the correction", "known_error": "This sort of defect wasn't checked systematically, but donors' levels deeper than 0.1 eV were 0.3 eV from measured ones on average, and anion vacancies' 0.5 eV; those tests had no larger supercell and no relaxation in the hybrid. This method failed a later check on impurities in Ge, which was that check's only host with a gap under 1 eV. It missed 9 of 19 measured levels, and we allowed at most a fifth. With each missed one put at a band edge, it was off by 31% of the gap on average, and a guess of mid-gap by 24%. That leaves out 11 more, which it hadn't settled or hadn't been run for."}, "notes": ["Spin–orbit coupling is left out, and could move a level in the 6p shell of Pb by half an eV or more, though hardly one in its 6s shell.", "Only the nearest neighbours are listed, so longer bonds may be left out."], "caution": "Some of these results are doubtful; see the notes after them.", "structure": {"origin_choice": 2, "cell": {"a": 5.673}, "sites": [["Ge", "8a", 0.125, 0.125, 0.125]], "relaxed_in": "r²SCAN", "starting_structure": "a measured one from the Crystallography Open Database"}, "values": {"host_band_gap_eV": 0.77, "stable_charges": [0], "transition_levels": []}, "ground_state": {"method": "r²SCAN", "program": "our DFT code", "energy_above_hull_meV_per_atom": 0, "magnetic_order": "none"}, "notes_on_the_results": {"notes": ["Charges from +2 to −2 were calculated, in a supercell of 54 atoms whose images lie 12.0 Å apart. There, at one mean-value k-point, away from Γ, VASP relaxed 17 defect structures with PBEsol, and then, with r²SCAN, the best at each charge that the defect held. A relaxation stops, often at its first step in the second functional, once it is predicted to gain under 4 meV more in the first or 8 meV in the second, and that gain is counted. One that runs out of steps may have up to 50 meV left. The size correction (after Kumagai and Oba) uses a static permittivity of 17.5. Across a direct gap of only 0.37 eV that permittivity may be too large, and so the correction too small.", "VASP then relaxed the perfect cell and two of the defect's structures in HSE06, on the same lattice. The perfect cell's atoms hardly moved. The valence-band top is the perfect cell's highest level, moved by r²SCAN's step from its k-point to the true top, and the gap of 0.8 eV is HSE06's by our DFT code.", "With r²SCAN, VASP also relaxed the states that are stable or nearly so in a larger supercell, of 128 atoms whose images lie 16.0 Å apart, and corrected them likewise. That changed their energies by −0.06 eV at 0. HSE06 wasn't run in that cell, and its energies at those charges are given the same changes.", "The defect is neutral at every Fermi level, with no level found in the gap. No positive state was found to be stable in the gap. No negative state was found to be stable in the gap.", "Counting from the valence-band top, the study from r²SCAN's energies, in the same gap, has no level in the gap.", "At a charge of 0, it has 4 Ge at 2.61 Å, where Ge had 4 Ge at 2.46 Å.", "The defect's own relaxation in HSE06 gained 0.00 eV at 0 and 0.01 eV at −2.", "The functionals r²SCAN, HSE06 and DD-RSH-CAM agree that this defect stays neutral, with no donor or acceptor level. These results aren't independent: each hybrid starts from r²SCAN's structures and spins and tries no other charge, and r²SCAN takes HSE06's band edges.", "Across a series of dopants on Ge's site in this crystal, r²SCAN, HSE06 and DD-RSH-CAM mostly agree on the trend of the levels that all three give as values. Among 17 dopants, 51 pairs of those levels have the same charges and lie at least 5% of the gap apart in some functional, and all three put 48 of these pairs in the same order. That leaves out any level that one of them doesn't settle, on which they may agree less. On whether a dopant can turn positive, negative, both or neither anywhere in the gap, they agree for 21 of the 24 whose stable charges all three give.", "The remaining notes are on the crystal's structure and ground state.", "In r²SCAN, a gap as narrow as this crystal's is often half the real one, or less."]}, "run_times": {"this_property": ["Our DFT code, r²SCAN single point (2 atoms, 6×6×6 k-mesh): 4 s on 4 vCPUs (Intel Xeon).", "Our DFT code, HSE06 single point with band energies (2 atoms, 7×7×7 k-mesh, bands at 3 k-points): 10 s on 16 vCPUs (AMD EPYC).", "Our DFT code, r²SCAN single point with band energies (2 atoms, 7×7×7 k-mesh, bands at 4 k-points): 5 s on 4 vCPUs (Intel Xeon).", "Our DFT code, r²SCAN DFPT Γ-point phonons, permittivity and Born charges with their ground state (2 atoms, 9×9×9 k-mesh, further k-points of its own for the field's response): 20 s on 4 vCPUs (Intel Xeon).", "pydefect, finite-size charge corrections, 15 runs: 2 to 3 s each on 4 vCPUs, summing to 31 s.", "Its runs, timed or not, include those on the perfect crystal, and the semilocal search for the defect's structures."]}}